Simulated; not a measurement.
{"formula": "Y2Se3", "space_group": "Fddd", "property": "point defect", "of": {"defect": "La on Y's site", "site": ["Y", "16g", 0.125, 0.125, 0.3779]}, "method": {"name": "HSE06 supercell at one k-point, with the atoms held where r²SCAN+rVV10 left them after a search in PBEsol, and corrected for its size", "program": "VASP 6.6.1, with our DFT code for the band gap and the permittivities, and pydefect 0.10.1 for the correction"}, "notes": ["Charges from +2 to −2 were calculated, in a supercell of 60 atoms whose images lie 11.5 Å apart. There, at one mean-value k-point, away from Γ, VASP relaxed 17 defect structures with PBEsol, and then, with r²SCAN+rVV10, the best at each charge that the defect held. A relaxation stops, often at its first step in the second functional, once it is predicted to gain under 4 meV more in the first or 8 meV in the second, and that gain is counted. One that runs out of steps may have up to 50 meV left. The size correction (after Kumagai and Oba) uses a static permittivity of 14.3 to 15.1 by axis. Of two sites it is on the one that is lowest at a charge of 0, by 0.16 eV in PBEsol. Its other charges were started only there, and on another site its levels may differ.", "VASP then ran HSE06 on one of the defect's structures and on the perfect cell, with the atoms held. Those are the states that were stable in r²SCAN or might become so, with any other spin that lay lowest in PBEsol but that neither of the two could hold, and the hybrid hasn't tested any other charge. The valence-band top is the perfect cell's highest level, moved by r²SCAN's step from its k-point to the true top, and the gap of 2.1 eV is HSE06's by our DFT code.", "Where La has a partly filled d or f shell, its levels are less sure, since its structures and spins come from semilocal functionals, and a hybrid too can misplace such a shell.", "An electron that might trap itself beside it wasn't sought. Only the nearest neighbours are listed, so longer bonds may be left out.", "The remaining notes are on the crystal's structure and ground state.", "The gap in r²SCAN+rVV10 is typically 20 to 30% too narrow, by our tests."], "values": {"host_band_gap_eV": 2.07, "stable_charges": [0], "transition_levels": []}, "structure": {"origin_choice": 2, "cell": {"a": 8.176, "b": 11.46, "c": 24.404}, "sites": [["Y", "16g", 0.125, 0.125, 0.0409], ["Y", "16g", 0.125, 0.125, 0.3779], ["Se", "16e", 0.368, 0.125, 0.125], ["Se", "32h", 0.1178, 0.3729, 0.2063]], "relaxed_in": "r²SCAN+rVV10", "starting_structure": "a calculated one from the Materials Project"}, "ground_state": {"method": "r²SCAN+rVV10", "program": "our DFT code", "energy_above_hull_meV_per_atom": 0, "magnetic_order": "none"}, "notes_on_the_results": {"notes": ["The defect is neutral at every Fermi level, with no level found in the gap. No positive state was found to be stable in the gap. No negative state was found to be stable in the gap.", "Counting from the valence-band top, the study from r²SCAN+rVV10's energies, in the same gap, has no level in the gap.", "At a charge of 0, it has 6 Se at 2.93 to 2.99 Å, where Y had 6 Se at 2.86 Å."], "on_the_method": {"known_error": "This sort of defect wasn't checked systematically, but donors' levels deeper than 0.1 eV were 0.3 eV from measured ones on average, and anion vacancies' 0.5 eV."}}, "run_times": {"this_property": ["Our DFT code, r²SCAN single point (20 atoms, 25 k-points): 19 s on 4 vCPUs (AMD EPYC).", "Our DFT code, r²SCAN single point (20 atoms, 96 k-points): 13 s on 16 vCPUs (AMD EPYC).", "Our DFT code, r²SCAN single point with band energies (20 atoms, 25 k-points, bands at 33 k-points): 14 s on 16 vCPUs (AMD EPYC).", "Our DFT code, r²SCAN single point with band energies (20 atoms, 25 k-points, bands at 8 k-points): 22 s on 4 vCPUs (AMD EPYC).", "Our DFT code, HSE06 single point with band energies (20 atoms, 25 k-points, bands at 1 k-point): 2.8 min on 32 vCPUs (AMD EPYC).", "Our DFT code, r²SCAN single point with band energies (20 atoms, 32 k-points, bands at 4 k-points): 20 s on 4 vCPUs (AMD EPYC).", "Our DFT code, r²SCAN DFPT Γ-point phonons, permittivity and Born charges with their ground state (20 atoms, 32 k-points, further k-points of its own for the field's response): 2.4 min on 16 vCPUs (AMD EPYC).", "pydefect, finite-size charge corrections, 19 runs: 2 to 4 s each on 4 vCPUs (AMD EPYC), summing to 52 s.", "Its runs, timed or not, include those on the perfect crystal, and the semilocal search for the defect's structures."]}}